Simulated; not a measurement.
{"title": "the first reaction of F₂ near the Si–Ge back bond of (*Ge)(*Si)SiF₂, on Si(100)-(2×1), with one F on each dimer atom (after 1 F₂)", "sort": "an etchant's first reaction at a bond", "process": "chemical etching, by neutral molecules or atoms in a vacuum, with no ions, light or solvent", "equation": "the surface + F₂(g) → F (on a further Si45) + F (on its neighbour Ge48 and a further Si56), with the surface's Ge48–Si56 parted", "notation": "A star marks an atom that is bound to the rest of the solid, a dot a dangling bond, and (g) one molecule or atom in the gas.", "surface": "Si(100)-(2×1), with one F on each dimer atom. Ge took the place of one of the Si atoms that bind the reacting atom to the solid. The surface had already been through (*Ge)(*Si)(*SiF)SiF + F₂(g) → (*Ge)(*Si)SiF₂ + *SiF₂. Each earlier step gave the lowest such product that a search found, whatever its barrier.", "molecules": ["F₂, fluorine"], "method": {"slab": "The slab was cut from the bulk crystal, with 7 atomic layers and an H-capped back. The lowest 2 layers and their H are held. For this record DFT relaxed all but the 32 held atoms of the slab's 82 (GeSi₅₅H₁₆F₁₀), in a periodic cell of 10.87 by 10.87 Å at 90° (1.18 nm²) that is 27.5 Å high.", "dft": "Plane-wave PAW DFT, with a cutoff of 570 eV (around which the plane waves fade out), a 2×2 mesh of k-points shifted from Γ by 0.5 and 0.5 of a step, Gaussian smearing of 0.01 eV and a dipole correction. Each gas is one molecule in a box, at the same cutoff. Structures were converged on r²SCAN+rVV10's own forces, to 0.03 eV/Å unless a doubt says otherwise, by our optimiser, in which a learned potential only chooses the next point. Each energy is then a single point with a search for lower electronic states, magnetic ones included. The values in HSE06-D3(BJ), rev-vdW-DF2 and RPBE are such single points on r²SCAN+rVV10's structures, and not those methods' own minima or saddles. RPBE has no dispersion term, so can put a state that dispersion binds, as it does a large adsorbed molecule, far too high.", "search": "Paths were searched with the potential PET-MAD (PET-MAD-S 1.6, learned from r²SCAN without spin), with D3(BJ) added. From 3 choices of reacting atoms it relaxed 144 poses with the bonds half made, tried to climb from 25 of them to saddles, and drove the bonds from 10 other starts, and found 11 paths, repeats included. The choices were of these sorts: end on; side on. 3 of the lowest paths were then tried in DFT. The record gives one that runs downhill from the gas if there is one, and otherwise the lowest, preferring those without side reactions. Each saddle has a negative curvature in DFT, and was followed down on both sides. A lower path, or another reaction altogether, may exist. Any barrier between the gas and the path's start wasn't searched for in DFT. Beside those counts, a second search from 40 new starts, with another learned potential, offered DFT no further path. Paths that begin after some other reaction were refused.", "zero_point_terms": "They are harmonic, from the vibrations of 8 atoms at and around the reacting bonds, with all the others held.", "warnings": "The optimiser's points go through the program's interface for dynamics, which can warn of a trajectory's energy whenever the search jumps to an unrelated structure. A real change of electronic state at a given structure shows against its single point, and is then listed as a doubt."}, "known_errors": ["Where 17 saddles from the same search were set against experiments, mostly for small molecules on silicon and metals, r²SCAN+rVV10's energy from the gas was off by 0.38 eV on average (70% of their mean size), and too low in 16. Against seven measured activation energies of eliminations from silanes, halodisilanes and germanes in the gas, r²SCAN+rVV10 with zero-point terms was off by 0.18 eV on average (8%), and missed our mark on the changes between like reactions (0.28 eV off, or about 100% of their mean size). On those molecules ωB97M-V (7%) and CCSD(T) (5%) met our marks. The highest step of one atom's removal didn't predict the measured activation energies of eight whole etches of Si and SiO₂, and missed our mark. Three of those, all by halogens or their atoms, had a stage for which no path to a stable product was found, and the other five were off by 0.8 eV on average (about 80%).", "In a random 44 steps with a whole barrier, a harder search from another seed moved that by a mean 0.04 eV (3%), and lowered no highest saddle by over 0.05 eV, but in two it found only a barrier 0.3 or 0.5 eV (5 or 48%) higher. Of eight with a partial or stray path, it lowered one by 1.05 eV (75% of those barriers' mean). Of 11 with no barrier, it gave a saddle in one. ", "Energies are electronic ones, extrapolated to no smearing, with no zero-point, thermal or entropy terms and no spin–orbit coupling. They hold for this slab and coverage, and the slab's size wasn't varied for this case.", "A surface that earlier steps prepared may not be in its lowest form. ", "Only this bond was searched, so the etchant may react more easily at another. "], "doubts": ["Some of these results are doubtful; see the notes after them."], "reacting_bonds": {"mechanism_searched": "A search for the cleavage of just this bond found no path from the whole etchant and surface. So this one asked only for one F–F bond's parting beside it, and the equation tells what followed.", "how_the_search_began": "end on", "bonds_to_break": ["F83–F84"], "pairs_that_the_search_drew_together": ["Ge48–F83"]}, "outcome": "One saddle was found on the path.", "values": [{"quantity": "barrier", "definition": "The energy of the saddle less that of the path's start.", "eV": {"r²SCAN+rVV10": 0.02, "HSE06-D3(BJ)": 0.04, "rev-vdW-DF2": 0.03, "RPBE": 0.06}, "agreement": "The slab's 3 methods with dispersion span 0.02 eV.", "zero_point_term_to_add_eV": {"r²SCAN+rVV10": -0.01}}, {"quantity": "saddle's energy from the gas", "definition": "The energy of the saddle less that of the reactants apart. It's negative where the saddle lies below the gas's level.", "eV": {"r²SCAN+rVV10": -0.15, "HSE06-D3(BJ)": 0.01, "rev-vdW-DF2": -0.08, "RPBE": 0.24}, "agreement": "The slab's 3 methods with dispersion lie on both sides of zero, and span 0.16 eV, or 107% of r²SCAN+rVV10's value. RPBE, without dispersion, has the opposite sign to r²SCAN+rVV10.", "zero_point_term_to_add_eV": {"r²SCAN+rVV10": 0.01}}, {"quantity": "reverse barrier", "definition": "The energy of the saddle less that of the path's end.", "eV": {"r²SCAN+rVV10": 5.61, "HSE06-D3(BJ)": 5.42, "rev-vdW-DF2": 5.43, "RPBE": 5.01}, "agreement": "The slab's 3 methods with dispersion span 0.19 eV, or 3% of r²SCAN+rVV10's value.", "zero_point_term_to_add_eV": {"r²SCAN+rVV10": -0.04}}, {"quantity": "largest rise", "definition": "Each method's own largest rise from one state to a later one, between the reactants and the products, among the states that it calculated. In r²SCAN+rVV10 it's from the path's start to the saddle.", "eV": {"r²SCAN+rVV10": 0.02, "HSE06-D3(BJ)": 0.04, "rev-vdW-DF2": 0.03, "RPBE": 0.24}, "agreement": "The slab's 3 methods with dispersion span 0.02 eV.", "zero_point_term_to_add_eV": {"r²SCAN+rVV10": -0.01}}, {"quantity": "adsorption energy", "definition": "The energy of the path's start less that of the reactants apart. It's negative where the gas binds, before it reacts. Only places near the reacting sites were searched.", "eV": {"r²SCAN+rVV10": -0.18, "HSE06-D3(BJ)": -0.03, "rev-vdW-DF2": -0.1, "RPBE": 0.17}, "agreement": "The slab's 3 methods with dispersion agree on the sign, and span 0.15 eV, or 83% of r²SCAN+rVV10's value. RPBE, without dispersion, has the opposite sign to r²SCAN+rVV10.", "zero_point_term_to_add_eV": {"r²SCAN+rVV10": 0.02}}, {"quantity": "reaction energy", "definition": "The energy of the path's end less that of the reactants apart. It's negative where the step releases energy. The product is the minimum in which this path ends, and may not be the lowest.", "eV": {"r²SCAN+rVV10": -5.76, "HSE06-D3(BJ)": -5.41, "rev-vdW-DF2": -5.51, "RPBE": -4.77}, "agreement": "The slab's 3 methods with dispersion agree on the sign, and span 0.35 eV, or 6% of r²SCAN+rVV10's value. RPBE, without dispersion, has the same sign as r²SCAN+rVV10.", "zero_point_term_to_add_eV": {"r²SCAN+rVV10": 0.05}}], "rate_constants": {"about": "log₁₀ of rates in s⁻¹ over one saddle at one site, by harmonic transition-state theory. Each takes its method's energies, and r²SCAN+rVV10's quantum vibrations of the atoms that the zero-point terms cover, with those under 50 cm⁻¹ raised to that. The spread is that of the methods with dispersion. It isn't the whole error, since tunnelling, other paths, anharmonic motion and the other atoms' entropy are left out. None is given where a barrier is too low for the theory, or from a molecule that the method binds by under 3kT. They haven't been checked against measurements, and aren't rates of growth or etching.", "tables": [{"of": "From the gas over the saddle. It's for a free site and an ideal gas at 1 Torr, and holds while adsorbed molecules mostly desorb again. None is given where they would mostly fill the site.", "rates": [{"celsius": 25, "log10_per_second": {"r²SCAN+rVV10": null, "HSE06-D3(BJ)": 2.7, "rev-vdW-DF2": 4.1, "RPBE": -1.1}}, {"celsius": 250, "log10_per_second": {"r²SCAN+rVV10": 4.6, "HSE06-D3(BJ)": 3.1, "rev-vdW-DF2": 3.9, "RPBE": 0.9}, "spread_in_decades": 1.5}, {"celsius": 600, "log10_per_second": {"r²SCAN+rVV10": 4.4, "HSE06-D3(BJ)": 3.4, "rev-vdW-DF2": 3.9, "RPBE": 2.1}, "spread_in_decades": 1.0}]}, {"of": "Backwards from the path's end over the saddle.", "rates": [{"celsius": 25, "log10_per_second": {"r²SCAN+rVV10": -80.6, "HSE06-D3(BJ)": -77.4, "rev-vdW-DF2": -77.6, "RPBE": -70.4}, "spread_in_decades": 3.2}, {"celsius": 250, "log10_per_second": {"r²SCAN+rVV10": -39.9, "HSE06-D3(BJ)": -38.0, "rev-vdW-DF2": -38.1, "RPBE": -34.0}, "spread_in_decades": 1.9}, {"celsius": 600, "log10_per_second": {"r²SCAN+rVV10": -18.2, "HSE06-D3(BJ)": -17.1, "rev-vdW-DF2": -17.2, "RPBE": -14.7}, "spread_in_decades": 1.1}]}]}, "notes": ["In the potential, 9 of the 11 paths that were found reached the product with no saddle."], "states": {"about": "All of these are r²SCAN+rVV10's, unless a key names another method. An atom's number is its place in the cell, and a bonded neighbour is any atom within about 1.3 times the sum of the covalent radii, which at a saddle can be a mere contact. Energies count from the surface before the step, with any arriving gas far away. An imaginary wavenumber is from DFT's curvature along a direction that the optimiser's model gave, so its size is a lower limit. Bader's charges are left out where their basins were doubtful, and on a slab with covalent bonds between like atoms, where their signs can mislead. Löwdin's are on another scale, and are too positive by the electrons that their orbitals miss, as their mean shows. A slab's gap and edges are those of the whole thin slab at its k-points, surface states and underside included, so they aren't the material's own. Those points omit Γ, so they can overstate even the slab's gap, and serve only to compare states. Where a molecule has no bound empty level, its LUMO is a state of its box. The dipole is the whole cell's, and is positive where its positive end is on top.", "in_order": [{"state": "the surface before the step", "is": "a minimum", "bonded_neighbours_Å": {"Ge48": "Si49 2.38, Si56 2.39, Si36 2.39, Si33 2.41"}, "loewdin_charges_e": {"Ge48": -0.21, "mean of all atoms": 0.04}, "gap_eV": {"r²SCAN+rVV10": 1.45, "HSE06-D3(BJ)": 1.9}, "band_edges_from_the_vacuum_eV": {"r²SCAN+rVV10": {"highest_filled": -6.7, "lowest_empty": -5.25}, "HSE06-D3(BJ)": {"highest_filled": -7.08, "lowest_empty": -5.18}}, "dipole_e_Å": -1.01}, {"state": "the arriving gas", "is": "a molecule of F₂", "lengths_Å": {"F83–F84": 1.4}, "bonded_neighbours_Å": {"F83": "F84 1.40", "F84": "F83 1.40"}, "loewdin_charges_e": {"F83": 0.02, "F84": 0.02, "mean of all atoms": 0.02}, "homo_lumo_gap_eV": {"r²SCAN+rVV10": 4.73, "HSE06-D3(BJ)": 7.19}}, {"state": "the path's start", "is": "a minimum", "energy_eV": -0.18, "lengths_Å": {"F83–F84": 1.4, "Ge48–F83": 3.72}, "bonded_neighbours_Å": {"Ge48": "Si49 2.38, Si56 2.39, Si36 2.40, Si33 2.41", "F83": "F84 1.40", "F84": "F83 1.40"}, "loewdin_charges_e": {"Ge48": -0.21, "F83": 0.01, "F84": 0.02, "mean of all atoms": 0.04}, "gap_eV": {"r²SCAN+rVV10": 1.16, "HSE06-D3(BJ)": 1.9}, "dipole_e_Å": -1.01}, {"state": "the saddle", "is": "a saddle", "energy_eV": -0.15, "lengths_Å": {"F83–F84": 1.41, "Ge48–F83": 3.3}, "imaginary_wavenumber_per_cm": 62, "bonded_neighbours_Å": {"Ge48": "Si49 2.38, Si56 2.40, Si36 2.41, Si33 2.41", "F83": "F84 1.41", "F84": "F83 1.41"}, "loewdin_charges_e": {"Ge48": -0.21, "F83": 0.0, "F84": 0.03, "mean of all atoms": 0.04}, "gap_eV": {"r²SCAN+rVV10": 0.83, "HSE06-D3(BJ)": 1.89}, "dipole_e_Å": -0.99}, {"state": "the path's end", "is": "a minimum", "energy_eV": -5.76, "lengths_Å": {"F83–F84": 2.67, "Ge48–F83": 2.17}, "bonded_neighbours_Å": {"Ge48": "F83 2.17, Si33 2.37, Si36 2.38, Si49 2.38", "F83": "Si56 1.65, Ge48 2.17", "F84": "Si45 1.68"}, "loewdin_charges_e": {"Ge48": 0.23, "F83": -0.41, "F84": -0.52, "mean of all atoms": 0.05}, "gap_eV": {"r²SCAN+rVV10": 1.11, "HSE06-D3(BJ)": 1.54}, "dipole_e_Å": -1.06, "other_bonds_since_the_reactants": "Si45–F84 and Si56–F83 formed, and Ge48–Si56 parted"}]}, "structures": {"about": "Positions in Å of the reacting groups and the atoms that hold them, with the vacuum along +z. The minima and saddles are r²SCAN+rVV10's. The slab is periodic in its plane, so two bonded atoms may be printed a cell apart.", "the path's start": "Si33 -0.04 5.44 12.45; Si36 2.75 2.74 12.30; Si45 -1.41 6.86 13.76; Ge48 1.37 4.02 13.80; Si49 2.60 5.64 15.04; Si56 0.49 2.13 14.97; F83 -0.08 4.77 17.14; F84 -0.24 6.11 17.50", "the saddle": "Si33 -0.04 5.43 12.46; Si36 2.74 2.75 12.31; Si45 -1.42 6.86 13.75; Ge48 1.37 4.03 13.82; Si49 2.60 5.66 15.05; Si56 0.49 2.12 14.98; F83 -0.06 4.95 16.65; F84 -0.22 5.97 17.61", "the path's end": "Si33 -0.13 5.53 12.37; Si36 2.77 2.67 12.31; Si45 -1.25 6.58 14.19; Ge48 1.59 4.36 13.50; Si49 2.78 5.79 15.00; Si56 0.40 1.70 15.30; F83 0.88 3.28 15.25; F84 -0.48 5.57 15.30"}, "notes_on_the_results": {"doubts": ["By the path's end, Ge48–Si56 parted too. The search didn't ask for that, and the energies include it.", "At the saddle none of the step's own bonds is clearly forming or breaking: each is either well beyond a bond's length or little changed by the unstable mode, in which F83 moves most. So it's either a very loose saddle or that of another motion on the way, such as a group's turning. Values that rest on it are this path's, and a better path may lie lower."]}, "run_times": ["r²SCAN+rVV10 relaxation, with the learned potential PET-MAD choosing the steps, 12 runs (80 to 84 atoms): 38 to 178 s each on 16 vCPUs (AMD EPYC, Intel Xeon).", "r²SCAN+rVV10 single point, with a search for lower electronic states, 15 runs (80 to 84 atoms): 58 to 275 s each on 16 vCPUs (AMD EPYC, Intel Xeon).", "search for the lowest product with the learned potential PET-MAD and D3(BJ), 2 runs (82 to 84 atoms): 200 to 278 s each on 16 vCPUs (AMD EPYC, Intel Xeon).", "r²SCAN+rVV10 relaxation of a molecule in the DFT code, with the learned potential PET-MAD choosing the steps (2 atoms): 16 s on 8 vCPUs (AMD EPYC).", "r²SCAN+rVV10 single point of a molecule in the DFT code, with a search for lower electronic states (2 atoms): 18 s on 8 vCPUs (AMD EPYC).", "relaxations with the learned potential PET-MAD and D3(BJ) (82 atoms): 212 s on 8 vCPUs (AMD EPYC).", "search for the step's paths with the learned potential PET-MAD and D3(BJ), 2 runs (84 atoms): 1,413 to 3,298 s each on 16 vCPUs (AMD EPYC, Intel Xeon).", "starts for a second search with the learned potential PET-MAD and D3(BJ), 2 runs (84 atoms): 352 to 435 s each on 8 vCPUs (AMD EPYC).", "searches for saddles and their ends with a learned potential, and not DFT, 2 runs (84 atoms): 117 to 285 s each on one shared H100.", "r²SCAN+rVV10 search for saddles and their ends in the DFT code, with the learned potential PET-MAD choosing the steps, 2 runs (84 atoms): 1,400 to 2,737 s each on 16 vCPUs (AMD EPYC, Intel Xeon).", "rev-vdW-DF2 single point of a molecule in the DFT code, with a search for lower electronic states (2 atoms): 8 s on 8 vCPUs (AMD EPYC).", "RPBE single point of a molecule in the DFT code, with a search for lower electronic states (2 atoms): 5 s on 8 vCPUs (AMD EPYC).", "HSE06-D3(BJ) single point of a molecule in the DFT code, with a search for lower electronic states (2 atoms): 14 s on 8 vCPUs (AMD EPYC).", "ωB97M-V single point of a molecule in the DFT code, with a search for lower electronic states (2 atoms): 33 s on 8 vCPUs (AMD EPYC).", "rev-vdW-DF2 single point, with a search for lower electronic states, 5 runs (82 to 84 atoms): 44 to 66 s each on 16 vCPUs (AMD EPYC, Intel Xeon).", "RPBE single point, with a search for lower electronic states, 5 runs (82 to 84 atoms): 39 to 74 s each on 16 vCPUs (AMD EPYC, Intel Xeon).", "HSE06-D3(BJ) single point, with a search for lower electronic states, 4 runs (82 to 84 atoms): 14 to 22 s each on one H200.", "ωB97M-V single point, with a search for lower electronic states, 2 runs (82 to 84 atoms): 35 to 37 s each on one H200.", "r²SCAN+rVV10 force constants by finite differences in the DFT code, 7 runs (82 to 84 atoms): 607 to 1,094 s each on 16 vCPUs (AMD EPYC 9755, Intel Xeon 6975P-C).", "r²SCAN+rVV10 force constants by finite differences in the DFT code (2 atoms): 20 s on 8 vCPUs (AMD EPYC).", "rev-vdW-DF2 single points on 3 structures in the DFT code, with a search for lower electronic states (84 atoms): 273 s on 16 vCPUs (Intel Xeon).", "RPBE single points on 3 structures in the DFT code, with a search for lower electronic states (84 atoms): 235 s on 16 vCPUs (Intel Xeon).", "HSE06-D3(BJ) single points on 3 structures in the DFT code, with a search for lower electronic states (84 atoms): 42 s on one H200.", "search for open lines to the bond with the learned potential PET-MAD and D3(BJ) (84 atoms): 618 s on 16 vCPUs (AMD EPYC).", "r²SCAN+rVV10 search for a direct attack in the DFT code, with the learned potential PET-MAD choosing the steps (84 atoms): 675 s on 16 vCPUs (Intel Xeon).", "search for an intact product with the learned potential PET-MAD and D3(BJ) (84 atoms): 276 s on 16 vCPUs (Intel Xeon).", "HSE06-D3(BJ) single point, with a search for lower electronic states (84 atoms): 329 s on 16 vCPUs (AMD EPYC).", "ωB97M-V single point, with a search for lower electronic states (84 atoms): 1,553 s on 16 vCPUs (Intel Xeon)."]}